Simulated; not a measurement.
{"series": "Gases splitting across Si–O in amorphous CaMgSi₂O₆", "what_changes": "the gas", "about": "These values are gathered from the members' own records, and the series may have further members that aren't given here. A pair of members is compared in the methods that have both. The methods disagree on it if two put it in opposite orders, each by more than any stated margin, and it's otherwise too close to tell if one is within that margin. Signs are counted likewise. A percentage is null where the mean size is within the margin. Agreement between methods doesn't show that they're right.", "quantities": [{"quantity": "the lowest top over the free gas, in eV", "methods_and_checks": ["Plane-wave PAW DFT in VASP 6.6.1, at Γ, in periodic amorphous cells with no surface, which a learned potential quenched or annealed and DFT relaxed. The learned potential PET-MAD searched the bonds, and r²SCAN+rVV10 repeated a few. The other methods are single points at its structures. A molecule H–Y splits across a bond M–X, to give M–Y and X–H. It reacts, with no second one to help it, and energies have no zero-point term. A top is a path's highest saddle, and its barrier counts from the lowest minimum found before it, inside the film. A lowest value is among the few bonds that DFT repeated, and a typical one is a mean over about three near the potential's median. Energies over the free gas include the strain of making room in a cell of fixed volume, which a surface would spare, and which can outweigh the bonds' own energies in a dense film or for a large molecule. At a metal, Y usually ends among several cations, of which M is only one and needn't be the nearest, so a film's different bonds can give much the same products. In a silicate X may have no second Si, so that the reaction there cuts no bridge between two Si. These reactions missed our thin check against measurements: the lowest energies of reaction were about 1.1 eV (530%) too low, the measured ones lay between our lowest and typical ones, and one of three orders was wrong. In small molecules all four functionals put such tops about 0.2 eV (15%) under CCSD(T)'s, so their agreement doesn't bound the error. A typical value is also unsure by about 0.2 eV (11 to 27%), from the choice of bonds. In films with a metal, a harder search moved values by up to 0.4 eV (about half their size), and a large molecule's typical ones by far more."], "members": [{"member": "NH₃", "r²SCAN+rVV10": 1.05, "r²SCAN": 1.36, "rev-vdW-DF2": 1.15, "PBE0-D3(BJ)": 1.06}, {"member": "H₂O", "r²SCAN+rVV10": -0.28, "r²SCAN": -0.02, "rev-vdW-DF2": -0.12, "PBE0-D3(BJ)": -0.13}, {"member": "HF", "note": "Of the 6 bonds studied, the molecule splits at another bond first at 2. By the potential, the molecule splits at another bond first at 4 of 24 random bonds, so it may have easier ways to react. M and X stay bonded.", "r²SCAN+rVV10": -0.49, "r²SCAN": -0.29, "rev-vdW-DF2": -0.32, "PBE0-D3(BJ)": -0.33}], "agreement": {"margin": 0.1, "all methods": {"on_each_member's_sign": {"agree": 2, "disagree": 0}, "on_each_pair's_order": {"agree": 3, "disagree": 0}}, "r²SCAN against r²SCAN+rVV10": {"on_each_member's_sign": {"agree": 2, "disagree": 0}, "on_each_pair's_order": {"agree": 3, "disagree": 0}, "mean_difference": 0.257, "mean_absolute_difference_as_percent_of_the_mean_size": 42.3, "mean_absolute_difference_in_changes_between_members_as_percent_of_their_mean_size": 7.1}, "rev-vdW-DF2 against r²SCAN+rVV10": {"on_each_member's_sign": {"agree": 3, "disagree": 0}, "on_each_pair's_order": {"agree": 3, "disagree": 0}, "mean_difference": 0.143, "mean_absolute_difference_as_percent_of_the_mean_size": 23.6, "mean_absolute_difference_in_changes_between_members_as_percent_of_their_mean_size": 4.5}, "PBE0-D3(BJ) against r²SCAN+rVV10": {"on_each_member's_sign": {"agree": 3, "disagree": 0}, "on_each_pair's_order": {"agree": 3, "disagree": 0}, "mean_difference": 0.107, "mean_absolute_difference_as_percent_of_the_mean_size": 17.6, "mean_absolute_difference_in_changes_between_members_as_percent_of_their_mean_size": 9.7}}}, {"quantity": "the barrier at the bond with the lowest top, in eV", "methods_and_checks": ["Plane-wave PAW DFT in VASP 6.6.1, at Γ, in periodic amorphous cells with no surface, which a learned potential quenched or annealed and DFT relaxed. The learned potential PET-MAD searched the bonds, and r²SCAN+rVV10 repeated a few. The other methods are single points at its structures. A molecule H–Y splits across a bond M–X, to give M–Y and X–H. It reacts, with no second one to help it, and energies have no zero-point term. A top is a path's highest saddle, and its barrier counts from the lowest minimum found before it, inside the film. A lowest value is among the few bonds that DFT repeated, and a typical one is a mean over about three near the potential's median. Energies over the free gas include the strain of making room in a cell of fixed volume, which a surface would spare, and which can outweigh the bonds' own energies in a dense film or for a large molecule. At a metal, Y usually ends among several cations, of which M is only one and needn't be the nearest, so a film's different bonds can give much the same products. In a silicate X may have no second Si, so that the reaction there cuts no bridge between two Si. These reactions missed our thin check against measurements: the lowest energies of reaction were about 1.1 eV (530%) too low, the measured ones lay between our lowest and typical ones, and one of three orders was wrong. In small molecules all four functionals put such tops about 0.2 eV (15%) under CCSD(T)'s, so their agreement doesn't bound the error. A typical value is also unsure by about 0.2 eV (11 to 27%), from the choice of bonds. In films with a metal, a harder search moved values by up to 0.4 eV (about half their size), and a large molecule's typical ones by far more."], "members": [{"member": "NH₃", "r²SCAN+rVV10": 0.6, "r²SCAN": 0.62, "rev-vdW-DF2": 0.47, "PBE0-D3(BJ)": 0.66}, {"member": "H₂O", "r²SCAN+rVV10": 0.39, "r²SCAN": 0.4, "rev-vdW-DF2": 0.31, "PBE0-D3(BJ)": 0.43}, {"member": "HF", "note": "Of the 6 bonds studied, the molecule splits at another bond first at 2. By the potential, the molecule splits at another bond first at 4 of 24 random bonds, so it may have easier ways to react. M and X stay bonded.", "r²SCAN+rVV10": 0.1, "r²SCAN": 0.1, "rev-vdW-DF2": 0.1, "PBE0-D3(BJ)": 0.09}], "agreement": {"margin": 0.1, "all methods": {"on_each_member's_sign": {"agree": 2, "disagree": 0}, "on_each_pair's_order": {"agree": 3, "disagree": 0}}, "r²SCAN against r²SCAN+rVV10": {"on_each_member's_sign": {"agree": 2, "disagree": 0}, "on_each_pair's_order": {"agree": 3, "disagree": 0}, "mean_difference": 0.01, "mean_absolute_difference_as_percent_of_the_mean_size": 2.8, "mean_absolute_difference_in_changes_between_members_as_percent_of_their_mean_size": 4.0}, "rev-vdW-DF2 against r²SCAN+rVV10": {"on_each_member's_sign": {"agree": 2, "disagree": 0}, "on_each_pair's_order": {"agree": 3, "disagree": 0}, "mean_difference": -0.07, "mean_absolute_difference_as_percent_of_the_mean_size": 19.3, "mean_absolute_difference_in_changes_between_members_as_percent_of_their_mean_size": 26.0}, "PBE0-D3(BJ) against r²SCAN+rVV10": {"on_each_member's_sign": {"agree": 2, "disagree": 0}, "on_each_pair's_order": {"agree": 3, "disagree": 0}, "mean_difference": 0.03, "mean_absolute_difference_as_percent_of_the_mean_size": 10.1, "mean_absolute_difference_in_changes_between_members_as_percent_of_their_mean_size": 14.0}}}, {"quantity": "the lowest energy of reaction, in eV", "methods_and_checks": ["Plane-wave PAW DFT in VASP 6.6.1, at Γ, in periodic amorphous cells with no surface, which a learned potential quenched or annealed and DFT relaxed. The learned potential PET-MAD searched the bonds, and r²SCAN+rVV10 repeated a few. The other methods are single points at its structures. A molecule H–Y splits across a bond M–X, to give M–Y and X–H. It reacts, with no second one to help it, and energies have no zero-point term. A top is a path's highest saddle, and its barrier counts from the lowest minimum found before it, inside the film. A lowest value is among the few bonds that DFT repeated, and a typical one is a mean over about three near the potential's median. Energies over the free gas include the strain of making room in a cell of fixed volume, which a surface would spare, and which can outweigh the bonds' own energies in a dense film or for a large molecule. At a metal, Y usually ends among several cations, of which M is only one and needn't be the nearest, so a film's different bonds can give much the same products. In a silicate X may have no second Si, so that the reaction there cuts no bridge between two Si. These reactions missed our thin check against measurements: the lowest energies of reaction were about 1.1 eV (530%) too low, the measured ones lay between our lowest and typical ones, and one of three orders was wrong. In small molecules all four functionals put such tops about 0.2 eV (15%) under CCSD(T)'s, so their agreement doesn't bound the error. A typical value is also unsure by about 0.2 eV (11 to 27%), from the choice of bonds. In films with a metal, a harder search moved values by up to 0.4 eV (about half their size), and a large molecule's typical ones by far more."], "members": [{"member": "NH₃", "r²SCAN+rVV10": -0.12, "r²SCAN": 0.18, "rev-vdW-DF2": 0.06, "PBE0-D3(BJ)": -0.13}, {"member": "H₂O", "r²SCAN+rVV10": -1.07, "r²SCAN": -0.84, "rev-vdW-DF2": -0.82, "PBE0-D3(BJ)": -1.01}, {"member": "HF", "r²SCAN+rVV10": -1.44, "r²SCAN": -1.26, "rev-vdW-DF2": -1.16, "PBE0-D3(BJ)": -1.27}], "agreement": {"margin": 0.1, "all methods": {"on_each_member's_sign": {"agree": 2}, "on_each_pair's_order": {"agree": 3, "disagree": 0}}, "r²SCAN against r²SCAN+rVV10": {"on_each_member's_sign": {"agree": 2}, "on_each_pair's_order": {"agree": 3, "disagree": 0}, "mean_difference": 0.237, "mean_absolute_difference_as_percent_of_the_mean_size": 27.0, "mean_absolute_difference_in_changes_between_members_as_percent_of_their_mean_size": 9.1}, "rev-vdW-DF2 against r²SCAN+rVV10": {"on_each_member's_sign": {"agree": 2, "disagree": 0}, "on_each_pair's_order": {"agree": 3, "disagree": 0}, "mean_difference": 0.237, "mean_absolute_difference_as_percent_of_the_mean_size": 27.0, "mean_absolute_difference_in_changes_between_members_as_percent_of_their_mean_size": 7.6}, "PBE0-D3(BJ) against r²SCAN+rVV10": {"on_each_member's_sign": {"agree": 3, "disagree": 0}, "on_each_pair's_order": {"agree": 3, "disagree": 0}, "mean_difference": 0.0733, "mean_absolute_difference_as_percent_of_the_mean_size": 9.1, "mean_absolute_difference_in_changes_between_members_as_percent_of_their_mean_size": 13.6}}}, {"quantity": "a typical top over the free gas, in eV", "methods_and_checks": ["Plane-wave PAW DFT in VASP 6.6.1, at Γ, in periodic amorphous cells with no surface, which a learned potential quenched or annealed and DFT relaxed. The learned potential PET-MAD searched the bonds, and r²SCAN+rVV10 repeated a few. The other methods are single points at its structures. A molecule H–Y splits across a bond M–X, to give M–Y and X–H. It reacts, with no second one to help it, and energies have no zero-point term. A top is a path's highest saddle, and its barrier counts from the lowest minimum found before it, inside the film. A lowest value is among the few bonds that DFT repeated, and a typical one is a mean over about three near the potential's median. Energies over the free gas include the strain of making room in a cell of fixed volume, which a surface would spare, and which can outweigh the bonds' own energies in a dense film or for a large molecule. At a metal, Y usually ends among several cations, of which M is only one and needn't be the nearest, so a film's different bonds can give much the same products. In a silicate X may have no second Si, so that the reaction there cuts no bridge between two Si. These reactions missed our thin check against measurements: the lowest energies of reaction were about 1.1 eV (530%) too low, the measured ones lay between our lowest and typical ones, and one of three orders was wrong. In small molecules all four functionals put such tops about 0.2 eV (15%) under CCSD(T)'s, so their agreement doesn't bound the error. A typical value is also unsure by about 0.2 eV (11 to 27%), from the choice of bonds. In films with a metal, a harder search moved values by up to 0.4 eV (about half their size), and a large molecule's typical ones by far more."], "members": [{"member": "NH₃", "note": "It's over 3 bonds. A doubt at one of them: With the gas taken from the path's start, the film relaxes to a form 0.19 eV over its first, so energies over the bare film may be too high by as much, and the barrier off by as much. A doubt at one of them: With the gas taken from the path's start, the film relaxes to a form 0.83 eV over its first, so energies over the bare film may be too high by as much, and the barrier off by as much.", "r²SCAN+rVV10": 1.98, "r²SCAN": 2.3, "rev-vdW-DF2": 2.03, "PBE0-D3(BJ)": 2.03}, {"member": "H₂O", "note": "It's over 3 bonds. M and X stay bonded at 1 of them. A doubt at one of them: The path's stretches weren't all joined by saddles' own descents, so it may have a further hump. A doubt at one of them: With the gas taken from the path's start, the film relaxes to a form 0.19 eV over its first, so energies over the bare film may be too high by as much, and the barrier off by as much. A doubt at one of them: The path's stretches weren't all joined by saddles' own descents, so it may have a further hump.", "r²SCAN+rVV10": 1.09, "r²SCAN": 1.34, "rev-vdW-DF2": 1.2, "PBE0-D3(BJ)": 1.22}, {"member": "HF", "note": "It's over 2 bonds. The potential found a path of this reaction's own at only 14 of 24 random bonds. Of the 3 typical bonds studied, the molecule splits at another bond first at 1.", "r²SCAN+rVV10": 0.72, "r²SCAN": 0.89, "rev-vdW-DF2": 0.85, "PBE0-D3(BJ)": 0.86}], "agreement": {"margin": 0.1, "all methods": {"on_each_member's_sign": {"agree": 3, "disagree": 0}, "on_each_pair's_order": {"agree": 3, "disagree": 0}}, "r²SCAN against r²SCAN+rVV10": {"on_each_member's_sign": {"agree": 3, "disagree": 0}, "on_each_pair's_order": {"agree": 3, "disagree": 0}, "mean_difference": 0.247, "mean_absolute_difference_as_percent_of_the_mean_size": 19.5, "mean_absolute_difference_in_changes_between_members_as_percent_of_their_mean_size": 11.9}, "rev-vdW-DF2 against r²SCAN+rVV10": {"on_each_member's_sign": {"agree": 3, "disagree": 0}, "on_each_pair's_order": {"agree": 3, "disagree": 0}, "mean_difference": 0.0967, "mean_absolute_difference_as_percent_of_the_mean_size": 7.7, "mean_absolute_difference_in_changes_between_members_as_percent_of_their_mean_size": 6.3}, "PBE0-D3(BJ) against r²SCAN+rVV10": {"on_each_member's_sign": {"agree": 3, "disagree": 0}, "on_each_pair's_order": {"agree": 3, "disagree": 0}, "mean_difference": 0.107, "mean_absolute_difference_as_percent_of_the_mean_size": 8.4, "mean_absolute_difference_in_changes_between_members_as_percent_of_their_mean_size": 7.1}}}, {"quantity": "a typical barrier, in eV", "methods_and_checks": ["Plane-wave PAW DFT in VASP 6.6.1, at Γ, in periodic amorphous cells with no surface, which a learned potential quenched or annealed and DFT relaxed. The learned potential PET-MAD searched the bonds, and r²SCAN+rVV10 repeated a few. The other methods are single points at its structures. A molecule H–Y splits across a bond M–X, to give M–Y and X–H. It reacts, with no second one to help it, and energies have no zero-point term. A top is a path's highest saddle, and its barrier counts from the lowest minimum found before it, inside the film. A lowest value is among the few bonds that DFT repeated, and a typical one is a mean over about three near the potential's median. Energies over the free gas include the strain of making room in a cell of fixed volume, which a surface would spare, and which can outweigh the bonds' own energies in a dense film or for a large molecule. At a metal, Y usually ends among several cations, of which M is only one and needn't be the nearest, so a film's different bonds can give much the same products. In a silicate X may have no second Si, so that the reaction there cuts no bridge between two Si. These reactions missed our thin check against measurements: the lowest energies of reaction were about 1.1 eV (530%) too low, the measured ones lay between our lowest and typical ones, and one of three orders was wrong. In small molecules all four functionals put such tops about 0.2 eV (15%) under CCSD(T)'s, so their agreement doesn't bound the error. A typical value is also unsure by about 0.2 eV (11 to 27%), from the choice of bonds. In films with a metal, a harder search moved values by up to 0.4 eV (about half their size), and a large molecule's typical ones by far more."], "members": [{"member": "NH₃", "note": "It's over 3 bonds. A doubt at one of them: With the gas taken from the path's start, the film relaxes to a form 0.19 eV over its first, so energies over the bare film may be too high by as much, and the barrier off by as much. A doubt at one of them: With the gas taken from the path's start, the film relaxes to a form 0.83 eV over its first, so energies over the bare film may be too high by as much, and the barrier off by as much.", "r²SCAN": 1.01, "rev-vdW-DF2": 0.93, "PBE0-D3(BJ)": 1.02}, {"member": "H₂O", "note": "It's over 3 bonds. M and X stay bonded at 1 of them. A doubt at one of them: The path's stretches weren't all joined by saddles' own descents, so it may have a further hump. A doubt at one of them: With the gas taken from the path's start, the film relaxes to a form 0.19 eV over its first, so energies over the bare film may be too high by as much, and the barrier off by as much. A doubt at one of them: The path's stretches weren't all joined by saddles' own descents, so it may have a further hump.", "r²SCAN+rVV10": 1.3, "r²SCAN": 1.32, "rev-vdW-DF2": 1.13, "PBE0-D3(BJ)": 1.37}, {"member": "HF", "note": "It's over 2 bonds. The potential found a path of this reaction's own at only 14 of 24 random bonds. Of the 3 typical bonds studied, the molecule splits at another bond first at 1.", "r²SCAN+rVV10": 1.64, "r²SCAN": 1.65, "rev-vdW-DF2": 1.6, "PBE0-D3(BJ)": 1.65}]}, {"quantity": "a typical energy of reaction, in eV", "methods_and_checks": ["Plane-wave PAW DFT in VASP 6.6.1, at Γ, in periodic amorphous cells with no surface, which a learned potential quenched or annealed and DFT relaxed. The learned potential PET-MAD searched the bonds, and r²SCAN+rVV10 repeated a few. The other methods are single points at its structures. A molecule H–Y splits across a bond M–X, to give M–Y and X–H. It reacts, with no second one to help it, and energies have no zero-point term. A top is a path's highest saddle, and its barrier counts from the lowest minimum found before it, inside the film. A lowest value is among the few bonds that DFT repeated, and a typical one is a mean over about three near the potential's median. Energies over the free gas include the strain of making room in a cell of fixed volume, which a surface would spare, and which can outweigh the bonds' own energies in a dense film or for a large molecule. At a metal, Y usually ends among several cations, of which M is only one and needn't be the nearest, so a film's different bonds can give much the same products. In a silicate X may have no second Si, so that the reaction there cuts no bridge between two Si. These reactions missed our thin check against measurements: the lowest energies of reaction were about 1.1 eV (530%) too low, the measured ones lay between our lowest and typical ones, and one of three orders was wrong. In small molecules all four functionals put such tops about 0.2 eV (15%) under CCSD(T)'s, so their agreement doesn't bound the error. A typical value is also unsure by about 0.2 eV (11 to 27%), from the choice of bonds. In films with a metal, a harder search moved values by up to 0.4 eV (about half their size), and a large molecule's typical ones by far more."], "members": [{"member": "NH₃", "note": "It's over 3 bonds. A doubt at one of them: With the gas taken from the path's start, the film relaxes to a form 0.19 eV over its first, so energies over the bare film may be too high by as much, and the barrier off by as much. A doubt at one of them: With the gas taken from the path's start, the film relaxes to a form 0.83 eV over its first, so energies over the bare film may be too high by as much, and the barrier off by as much.", "r²SCAN+rVV10": 1.04, "r²SCAN": 1.36, "rev-vdW-DF2": 1.13, "PBE0-D3(BJ)": 1.08}, {"member": "H₂O", "note": "It's over 3 bonds. M and X stay bonded at 1 of them. A doubt at one of them: With the gas taken from the path's start, the film relaxes to a form 0.19 eV over its first, so energies over the bare film may be too high by as much, and the barrier off by as much.", "r²SCAN+rVV10": 0.15, "r²SCAN": 0.39, "rev-vdW-DF2": 0.42, "PBE0-D3(BJ)": 0.2}, {"member": "HF", "note": "It's over 3 bonds. The potential found a path of this reaction's own at only 14 of 24 random bonds.", "r²SCAN+rVV10": -0.15, "r²SCAN": 0.02, "rev-vdW-DF2": 0.08, "PBE0-D3(BJ)": -0.04}], "agreement": {"margin": 0.1, "all methods": {"on_each_member's_sign": {"agree": 2, "disagree": 0}, "on_each_pair's_order": {"agree": 3, "disagree": 0}}, "r²SCAN against r²SCAN+rVV10": {"on_each_member's_sign": {"agree": 2, "disagree": 0}, "on_each_pair's_order": {"agree": 3, "disagree": 0}, "mean_difference": 0.243, "mean_absolute_difference_as_percent_of_the_mean_size": 54.5, "mean_absolute_difference_in_changes_between_members_as_percent_of_their_mean_size": 12.6}, "rev-vdW-DF2 against r²SCAN+rVV10": {"on_each_member's_sign": {"agree": 2, "disagree": 0}, "on_each_pair's_order": {"agree": 3, "disagree": 0}, "mean_difference": 0.197, "mean_absolute_difference_as_percent_of_the_mean_size": 44.0, "mean_absolute_difference_in_changes_between_members_as_percent_of_their_mean_size": 15.1}, "PBE0-D3(BJ) against r²SCAN+rVV10": {"on_each_member's_sign": {"agree": 2, "disagree": 0}, "on_each_pair's_order": {"agree": 3, "disagree": 0}, "mean_difference": 0.0667, "mean_absolute_difference_as_percent_of_the_mean_size": 14.9, "mean_absolute_difference_in_changes_between_members_as_percent_of_their_mean_size": 5.9}}}]}